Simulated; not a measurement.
{"formula": "K3Sc3HfS8", "space_group": "R-3m", "property": "Bader charges", "method": {"name": "r²SCAN, with Bader's analysis of the density", "program": "our DFT code", "known_error": "In our tests on over 100 crystals, our DFT code's and VASP's mean charges of an element differed by 0.01 e in the median, and by about 0.3 e at most, in perchlorates, where our DFT code's match a calculation with all the electrons."}, "notes": ["A Bader charge is not an oxidation state: in a salt it's usually smaller, and in an alloy it also counts how the atoms share the space.", "Our own script averages the atoms' charges, and gives any maximum of the density on a bond between two like atoms of a non-metal or metalloid to those atoms.", "The values leave out spin–orbit coupling.", "The remaining notes are on the crystal's structure and ground state.", "The gap in r²SCAN is typically 20 to 30% too narrow, by our tests."], "structure": {"cell": {"a": 7.529, "c": 22.228}, "sites": [["K", "9d", 0.5, 0, 0.5], ["Sc", "9e", 0.5, 0, 0], ["Hf", "3a", 0, 0, 0], ["S", "6c", 0, 0, 0.2698], ["S", "18h", 0.1644, 0.8356, 0.0634]], "relaxed_in": "r²SCAN", "starting_structure": "a calculated one from the Alexandria database"}, "values": {"mean_charges_e": {"K": 0.82, "Sc": 1.89, "Hf": 2.28, "S": -1.3}, "mean_basin_volumes_Å3": {"K": 21.1, "Sc": 10.2, "Hf": 12.3, "S": 31.2}}, "ground_state": {"method": "r²SCAN", "program": "our DFT code", "energy_above_hull_meV_per_atom": 1, "magnetic_order": "none"}, "notes_on_the_results": {"notes": ["The basins leave out 2% of the cell, where the density is under 0.001 electrons per bohr³."]}, "run_times": {"this_property": ["Our DFT code, r²SCAN single point with Bader charges (15 atoms, 100 k-points): 13 s on 4 vCPUs (AMD EPYC)."]}}